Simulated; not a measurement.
{"material": "amorphous Be₀.₇Nb₀.₃O₁.₄₅ on Si", "family": "amorphous insulators on silicon, germanium and other cubic channels", "design": {"channel": "Si", "host": "Be", "guest": "Nb", "share": 0.3, "nitrogen": 0}, "what": "one cell of amorphous Be₀.₇Nb₀.₃O₁.₄₅", "formula": "Be37Nb16O77", "method": "Quenched from the melt with the learned potential PET-MAD, which also gave the vibrations, and relaxed with its cell in r²SCAN (our DFT code). The gap with vibrations is from one snapshot, so its difference from the gap at rest is noisy. A gap is at Γ. It passes over one filled level for every 20 anions, and up to as many empty ones that are spread over fewer than ten atoms. The optical permittivity is from r²SCAN in VASP.", "check_against_measurements": {"summary": "This method failed its check, against internal photoemission from one group on 12 channels and photoemission from seven groups on silicon. Between channels, a change in the insulator's conduction edge over the channel's valence edge was 0.68 eV off (root mean square), where 0.5 was allowed and predicting no change gives 0.70. A change of insulator was 0.69 eV off for electrons, against 0.64, and 0.87 for holes, against 0.92. Without silica, both were about twice as far off as predicting no change. Against internal photoemission, the conduction edges of insulators other than silica lay 0.5 eV too low on silicon, on average, and 0.5 eV too high on germanium. Barriers for holes were 0.7 eV too high on average, and Al₂O₃'s and HfO₂'s on silicon 0.9 to 2.3 eV too high. Nine of the alloy channels weren't compared, SiGe among them. The channel's gap, which the barrier for electrons subtracts, is unchecked, as are the density, the permittivity and the bonds.", "properties": {}}, "caveats": ["By our own rule, a cell is partly crystallised if its cations' strongest Bragg peak is over half a perfect crystal's. Glassy ones have 0.15 to 0.4 of it, and some lie between.", "The hybrid's gaps of these glasses can miss those of real films by about 2 eV either way. Silica's is 9.9 eV against a measured 8.9 (Afanas'ev and Stesmans, 2000)."], "quench_ps": 15.3, "partly_crystallised": false, "density_g_cm3": 3.231, "optical_permittivity_zz": 3.217, "gap_ev": {"r2scan": 4.093, "hse06": 5.234, "dielectric_dependent_pbe0": 6.601, "dielectric_dependent_pbe0_with_vibrations": 6.107}, "cations": {"Be": {"anions_around": 3.514, "median_bond_angstrom": 1.586}, "Nb": {"anions_around": 5.625, "median_bond_angstrom": 1.974}}, "largest_force_left_ev_angstrom": 0.053, "structure_from_learned_potential": {"lattice_angstrom": [[11.63, 0.0, 0.0], [0.0, 11.63, 0.0], [0.0, 0.0, 11.63]], "sites_fractional": [["Nb", 0.1466, 0.5918, 0.8696], ["O", 0.7414, 0.3928, 0.2221], ["O", 0.2413, 0.3236, 0.6064], ["Be", 0.9687, 0.2576, 0.857], ["Be", 0.6892, 0.1834, 0.1888], ["Be", 0.9845, 0.7726, 0.4486], ["O", 0.9865, 0.0252, 0.6427], ["O", 0.8943, 0.3991, 0.8233], ["Nb", 0.9689, 0.6191, 0.6021], ["O", 0.7472, 0.9344, 0.6646], ["O", 0.2791, 0.9116, 0.2644], ["Be", 0.344, 0.2009, 0.9039], ["O", 0.5941, 0.5834, 0.8289], ["O", 0.4478, 0.4517, 0.9879], ["Nb", 0.4632, 0.7928, 0.0845], ["O", 0.559, 0.1671, 0.18], ["O", 0.3516, 0.0633, 0.8959], ["O", 0.8177, 0.8695, 0.2144], ["Be", 0.2063, 0.9581, 0.1625], ["O", 0.9263, 0.1995, 0.548], ["O", 0.3386, 0.4452, 0.1674], ["O", 0.8739, 0.0227, 0.4275], ["Be", 0.2769, 0.3909, 0.4921], ["O", 0.8066, 0.6362, 0.2303], ["Nb", 0.6367, 0.9709, 0.5571], ["Nb", 0.4375, 0.0803, 0.2158], ["O", 0.0805, 0.1896, 0.367], ["Be", 0.2738, 0.8011, 0.8682], ["O", 0.3852, 0.663, 0.6527], ["O", 0.1278, 0.8015, 0.8893], ["Be", 0.5675, 0.8994, 0.3246], ["O", 0.3852, 0.6475, 0.1131], ["Be", 0.1004, 0.7923, 0.0268], ["Be", 0.4998, 0.7075, 0.3513], ["Nb", 0.3818, 0.2587, 0.6827], ["Nb", 0.7386, 0.5337, 0.1368], ["O", 0.4116, 0.4438, 0.7328], ["Be", 0.6134, 0.2447, 0.5196], ["Be", 0.1695, 0.3542, 0.8971], ["O", 0.3261, 0.2588, 0.0246], ["Nb", 0.3927, 0.8109, 0.6095], ["Be", 0.9239, 0.3374, 0.5227], ["Be", 0.8133, 0.1407, 0.9837], ["O", 0.6619, 0.1259, 0.5457], ["Be", 0.9738, 0.8952, 0.6684], ["O", 0.2377, 0.656, 0.3008], ["O", 0.9501, 0.7926, 0.0056], ["O", 0.7554, 0.2108, 0.0779], ["Be", 0.6661, 0.6817, 0.9113], ["O", 0.4705, 0.9647, 0.0957], ["O", 0.2466, 0.3577, 0.3696], ["O", 0.3332, 0.8744, 0.7584], ["O", 0.9631, 0.4379, 0.6049], ["Be", 0.3289, 0.3906, 0.0351], ["O", 0.2758, 0.0565, 0.1069], ["Be", 0.8167, 0.3178, 0.1298], ["Nb", 0.2242, 0.5765, 0.166], ["Be", 0.4549, 0.5252, 0.1074], ["Nb", 0.524, 0.4265, 0.8492], ["Be", 0.8954, 0.674, 0.9817], ["Be", 0.265, 0.1936, 0.1216], ["Be", 0.7902, 0.8547, 0.7637], ["O", 0.4727, 0.3731, 0.3249], ["O", 0.3323, 0.2047, 0.2524], ["O", 0.9558, 0.0608, 0.221], ["Be", 0.9943, 0.3969, 0.7297], ["O", 0.1204, 0.4347, 0.7898], ["O", 0.5827, 0.7705, 0.6015], ["O", 0.2072, 0.4563, 0.986], ["O", 0.0801, 0.63, 0.7212], ["O", 0.7152, 0.7538, 0.8049], ["Be", 0.0009, 0.1562, 0.6538], ["O", 0.4097, 0.7626, 0.4325], ["O", 0.016, 0.6242, 0.4581], ["O", 0.3778, 0.4798, 0.511], ["O", 0.5683, 0.5297, 0.6077], ["Be", 0.829, 0.7524, 0.2819], ["Be", 0.9003, 0.4779, 0.9299], ["Nb", 0.9295, 0.9424, 0.1232], ["O", 0.8672, 0.4255, 0.0506], ["O", 0.5849, 0.5481, 0.1319], ["O", 0.3464, 0.1073, 0.6817], ["O", 0.9353, 0.2777, 0.1937], ["Be", 0.8121, 0.91, 0.3795], ["O", 0.562, 0.5938, 0.373], ["O", 0.8617, 0.7883, 0.4003], ["Be", 0.9039, 0.0624, 0.5474], ["O", 0.7556, 0.1908, 0.3036], ["Be", 0.1851, 0.2533, 0.3152], ["O", 0.0547, 0.2935, 0.9573], ["O", 0.4892, 0.0047, 0.3421], ["Nb", 0.9238, 0.1733, 0.3516], ["O", 0.5316, 0.7943, 0.2477], ["O", 0.9803, 0.5841, 0.9335], ["O", 0.8593, 0.0175, 0.0059], ["Nb", 0.5314, 0.455, 0.4417], ["O", 0.4625, 0.2603, 0.83], ["Be", 0.3517, 0.9887, 0.0041], ["O", 0.2474, 0.2687, 0.8205], ["O", 0.8487, 0.2006, 0.8718], ["Be", 0.4205, 0.5342, 0.6309], ["O", 0.0878, 0.8229, 0.3776], ["O", 0.6739, 0.9092, 0.4058], ["Be", 0.7889, 0.3149, 0.8436], ["O", 0.1552, 0.2614, 0.1728], ["O", 0.9804, 0.7919, 0.5863], ["O", 0.0365, 0.2535, 0.7338], ["O", 0.8838, 0.3353, 0.3979], ["O", 0.6686, 0.3606, 0.8508], ["O", 0.8009, 0.6221, 0.6221], ["O", 0.4949, 0.2807, 0.5687], ["O", 0.2516, 0.8553, 0.5376], ["O", 0.6653, 0.3497, 0.4522], ["Be", 0.1666, 0.3139, 0.7209], ["Be", 0.3441, 0.0106, 0.7764], ["O", 0.9197, 0.8624, 0.7862], ["Be", 0.3508, 0.3484, 0.2796], ["Be", 0.7549, 0.3263, 0.3477], ["O", 0.3333, 0.8488, 0.989], ["Be", 0.998, 0.8275, 0.8794], ["O", 0.0864, 0.4905, 0.1909], ["O", 0.2837, 0.6595, 0.8577], ["O", 0.7706, 0.6235, 0.9892], ["Nb", 0.0442, 0.3547, 0.1108], ["O", 0.1559, 0.6705, 0.0565], ["O", 0.5754, 0.7538, 0.9894], ["Nb", 0.6531, 0.6513, 0.6767], ["O", 0.485, 0.9579, 0.5964], ["Nb", 0.2422, 0.8081, 0.3797], ["O", 0.0987, 0.9011, 0.1112]]}, "structure_after_r2scan": {"lattice_angstrom": [[11.598, -0.093, 0.049], [-0.093, 11.487, -0.144], [0.049, -0.144, 11.774]], "sites_fractional": [["Nb", 0.1459, 0.5907, 0.87], ["O", 0.7406, 0.3908, 0.2233], ["O", 0.2389, 0.3184, 0.6056], ["Be", 0.9651, 0.2545, 0.8571], ["Be", 0.6853, 0.1828, 0.1906], ["Be", 0.9831, 0.7669, 0.4508], ["O", 0.9905, 0.0239, 0.6342], ["O", 0.8914, 0.3969, 0.8249], ["Nb", 0.9692, 0.6165, 0.6038], ["O", 0.7539, 0.9329, 0.6661], ["O", 0.2743, 0.9319, 0.2727], ["Be", 0.3427, 0.2009, 0.9022], ["O", 0.5944, 0.5832, 0.8261], ["O", 0.4443, 0.455, 0.9859], ["Nb", 0.4684, 0.7952, 0.0832], ["O", 0.5535, 0.1732, 0.1875], ["O", 0.353, 0.0629, 0.8964], ["O", 0.8178, 0.8664, 0.2171], ["Be", 0.2027, 0.9645, 0.1665], ["O", 0.9333, 0.1987, 0.5432], ["O", 0.3372, 0.4491, 0.167], ["O", 0.8766, 0.0205, 0.4205], ["Be", 0.2743, 0.3878, 0.4925], ["O", 0.816, 0.632, 0.2216], ["Nb", 0.6435, 0.9691, 0.5613], ["Nb", 0.4328, 0.0812, 0.2209], ["O", 0.081, 0.1873, 0.3578], ["Be", 0.2768, 0.8016, 0.8688], ["O", 0.3828, 0.6617, 0.6472], ["O", 0.1318, 0.8063, 0.8928], ["Be", 0.5657, 0.9029, 0.3275], ["O", 0.3871, 0.65, 0.1085], ["Be", 0.1017, 0.7952, 0.0273], ["Be", 0.498, 0.7113, 0.3505], ["Nb", 0.3797, 0.2557, 0.6799], ["Nb", 0.7386, 0.5279, 0.1342], ["O", 0.4122, 0.4416, 0.7322], ["Be", 0.6135, 0.2422, 0.5178], ["Be", 0.1676, 0.352, 0.8971], ["O", 0.3263, 0.26, 0.0222], ["Nb", 0.3947, 0.8121, 0.6097], ["Be", 0.9256, 0.336, 0.5226], ["Be", 0.808, 0.135, 0.9839], ["O", 0.6679, 0.1263, 0.5474], ["Be", 0.9742, 0.8962, 0.6673], ["O", 0.2429, 0.6692, 0.2963], ["O", 0.951, 0.7922, 0.0022], ["O", 0.7522, 0.2055, 0.0801], ["Be", 0.6701, 0.6794, 0.9099], ["O", 0.4729, 0.9681, 0.0994], ["O", 0.2419, 0.3617, 0.3694], ["O", 0.335, 0.8726, 0.7595], ["O", 0.9634, 0.4345, 0.6089], ["Be", 0.3258, 0.3929, 0.0348], ["O", 0.276, 0.0563, 0.1041], ["Be", 0.8167, 0.3139, 0.1312], ["Nb", 0.2251, 0.5838, 0.1654], ["Be", 0.4548, 0.5269, 0.1062], ["Nb", 0.5219, 0.4235, 0.8502], ["Be", 0.8961, 0.6711, 0.9821], ["Be", 0.2655, 0.1949, 0.1183], ["Be", 0.7956, 0.8578, 0.7668], ["O", 0.4696, 0.3768, 0.3236], ["O", 0.3255, 0.2088, 0.2511], ["O", 0.9499, 0.0649, 0.2131], ["Be", 0.9918, 0.3945, 0.7317], ["O", 0.1202, 0.4336, 0.7905], ["O", 0.5833, 0.7709, 0.6066], ["O", 0.2059, 0.4553, 0.9866], ["O", 0.0759, 0.6309, 0.7268], ["O", 0.7201, 0.7552, 0.8075], ["Be", 0.002, 0.1561, 0.6495], ["O", 0.411, 0.7712, 0.4332], ["O", 0.0155, 0.618, 0.4608], ["O", 0.3784, 0.4747, 0.513], ["O", 0.568, 0.5287, 0.6067], ["Be", 0.8325, 0.7481, 0.2802], ["Be", 0.8936, 0.478, 0.9316], ["Nb", 0.9245, 0.9403, 0.12], ["O", 0.8641, 0.4203, 0.0494], ["O", 0.5846, 0.5461, 0.1341], ["O", 0.3408, 0.1028, 0.6832], ["O", 0.9352, 0.2814, 0.1938], ["Be", 0.8114, 0.9056, 0.3762], ["O", 0.5603, 0.5987, 0.3753], ["O", 0.8624, 0.7839, 0.3986], ["Be", 0.914, 0.0603, 0.5372], ["O", 0.755, 0.1884, 0.3022], ["Be", 0.1868, 0.2532, 0.3084], ["O", 0.0523, 0.2916, 0.9551], ["O", 0.4892, 0.0097, 0.3446], ["Nb", 0.9235, 0.1741, 0.3475], ["O", 0.5292, 0.7967, 0.2476], ["O", 0.9827, 0.58, 0.9393], ["O", 0.8517, 0.0105, 0.0048], ["Nb", 0.5316, 0.4574, 0.4407], ["O", 0.4626, 0.258, 0.8256], ["Be", 0.3531, 0.9895, 0.0038], ["O", 0.2465, 0.2683, 0.8198], ["O", 0.8445, 0.196, 0.8743], ["Be", 0.4226, 0.5312, 0.6313], ["O", 0.0895, 0.8219, 0.3858], ["O", 0.6727, 0.9067, 0.4079], ["Be", 0.7859, 0.3115, 0.8488], ["O", 0.1539, 0.2634, 0.1662], ["O", 0.9774, 0.7893, 0.5869], ["O", 0.0339, 0.2514, 0.735], ["O", 0.8832, 0.3366, 0.4], ["O", 0.6671, 0.3616, 0.8618], ["O", 0.8013, 0.6186, 0.6246], ["O", 0.4929, 0.2721, 0.5669], ["O", 0.2541, 0.8637, 0.5416], ["O", 0.6623, 0.3483, 0.4497], ["Be", 0.1661, 0.3123, 0.7215], ["Be", 0.3439, 0.0093, 0.7778], ["O", 0.9263, 0.8672, 0.7871], ["Be", 0.3469, 0.3553, 0.2797], ["Be", 0.7545, 0.3258, 0.3481], ["O", 0.3403, 0.8483, 0.9872], ["Be", 0.0025, 0.8296, 0.8789], ["O", 0.0872, 0.4949, 0.1899], ["O", 0.2841, 0.6585, 0.8546], ["O", 0.7722, 0.6147, 0.9837], ["Nb", 0.0438, 0.3567, 0.1079], ["O", 0.158, 0.6746, 0.056], ["O", 0.5839, 0.7544, 0.9921], ["Nb", 0.6541, 0.6521, 0.6792], ["O", 0.4912, 0.9606, 0.6032], ["Nb", 0.244, 0.8219, 0.3842], ["O", 0.0959, 0.9026, 0.1157]]}, "run_times": ["r²SCAN and HSE06 on the channel's crystal in our DFT code (8 atoms): 26 s on 16 vCPUs (Intel Xeon).", "melt, quench and vibrations of the glass with PET-MAD, 6 runs (130 atoms): 1,190 to 4,133 s each on 4 vCPUs (AMD EPYC, Intel Xeon).", "r²SCAN relaxation of the glass in our DFT code, 6 runs (130 atoms): 104 to 1,177 s each on 16 vCPUs (AMD EPYC, Intel Xeon).", "levels of the glass in our DFT code, once with HSE06 and twice with dielectric-dependent PBE0, 6 runs (130 atoms): 264 to 456 s each on 16 vCPUs (AMD EPYC, Intel Xeon).", "melt and quench of the insulator on the channel with PET-MAD, 10 runs (234 atoms): 614 to 2,981 s each on 16 vCPUs (AMD EPYC, Intel Xeon).", "r²SCAN relaxation of the stack in our DFT code, 10 runs (234 atoms): 98 to 318 s each on 16 vCPUs (AMD EPYC, Intel Xeon)."]}